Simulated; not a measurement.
{"formula": "FeIrO4", "space_group": "P2/c", "property": "magnetocrystalline anisotropy and orbital moments", "method": {"name": "r²SCAN with spin–orbit coupling, by second variation with a local stand-in for r²SCAN's exchange–correlation kernel in the spins' response", "program": "dft", "known_error": "On 20 ferromagnetic metals in our tests, given their measured structures and orders, it had the measured easy direction for 15 and the anisotropy constant within a factor of two for 10, but another order can reverse its sign."}, "notes": ["The finest k-mesh has 3,168 points, with 79 empty bands and a smearing of 0.1 eV.", "An element's sites are numbered as they come in the structure.", "The remaining notes are on the crystal's structure and ground state.", "The magnetic orders were compared without spin–orbit coupling, which is strong on Ir, and can change which is lowest.", "r²SCAN+U can choose the wrong magnetic order, or give one to a crystal that really has none."], "caution": "The crystal's structure or ground state is in some doubt; see the notes after the results.", "values": {"anisotropy_constant_MJ_per_m3": null}, "structure": {"cell": {"a": 4.417, "b": 5.582, "c": 5.087, "beta": 91.49}, "sites": [["Fe", "2e", 0, 0.1484, 0.25], ["Ir", "2f", 0.5, 0.6513, 0.25], ["O", "4g", 0.2361, 0.1185, 0.5851], ["O", "4g", 0.2702, 0.388, 0.0751]], "relaxed_in": "r²SCAN+U (U = 2.5 eV on Fe)", "starting_structure": "a calculated one from the Open Quantum Materials Database"}, "ground_state": {"method": "r²SCAN+U", "program": "dft", "energy_above_hull_meV_per_atom": 56, "magnetic_order": "ferrimagnetic"}, "notes_on_the_results": {"notes": ["None of the figures below is given as a value, since it is an oxide or a halide that comes out as a metal, which is often false and then spoils the anisotropy.", "Spin–orbit coupling is added to the collinear state by second variation. In r²SCAN the spin moments within atomic spheres are Fe 3.65, Ir −0.51, O1 0.04, O2 −0.06 μB. This calculation leaves out the U, so its moments and gap differ from the ground state's. The net spin moment gives μ₀M = 0.58 T. The magnetic atoms are taken to be those of Fe and Ir.", "The easiest direction comes out as [−0.84 0 1]. Spins along [1 0 0.64] cost 5.68 meV per magnetic atom more, and along b, the hardest, 6.95. The barrier between the first two is K = 29.03 MJ/m³, to within about 1.33 from the k-points and their smearing.", "Orbital moments within atomic spheres, in second variation, with the spins along [−0.84 0 1] and then along [1 0 0.64], and positive where parallel to the atom's spin: Fe 0.038 and 0.038; Ir 0.113 and 0.117; O1 −0.013 and −0.013; O2 0.024 and 0.007 μB.", "In the calculated order, spins are parallel out to 3.05 Å, and opposed in all of the Fe–Ir pairs at 3.51 Å and in all at 3.55 Å. The real crystal's pattern can be another.", "The remaining notes are on the crystal's structure and ground state.", "Another structure of this formula, one from Alexandria in space group I4_1md, lies 48 meV per atom below the crystal.", "The crystal comes out as a metal with its U, which suits insulators: a U favours moments, and an order of charges or orbitals that would open a gap can be missed."]}, "run_times": {"this_property": ["r²SCAN single point with force-theorem magnetic anisotropy, 2 runs (12 atoms, 396 k-points, spin-polarised): 81 s and 5.0 min (3,168-point k-mesh for the non-self-consistent bands) on 16 vCPUs (Intel Xeon).", "pymatgen, Ewald sums of magnetic dipoles: 1 s on 4 vCPUs (AMD EPYC).", "Together these used 1.7 vCPU-hours."]}}